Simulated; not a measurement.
{"what": "Modifying a surface, as before an etch: added F, on bare Si₀.₅Ge₀.₅(100), with buckled dimers (p(2×2))", "coverage": "20 F atoms in the cell, which is 16.3 per nm², or 5/2 for each (1×1) cell of the unreconstructed face", "series": "The coverage changes, through 2, 4, 6, 8, 10, 12, 16 and 20 in the cell.", "method": "Plane-wave PAW DFT in our DFT code, with a smooth cutoff centred on 570 eV, a Γ-centred 3×3 mesh, a dipole correction, and Gaussian smearing of 0.02 eV, extrapolated to zero. Slabs and gases were relaxed in r²SCAN+rVV10. RPBE, rev-vdW-DF2 and HSE06 are single points on the r²SCAN+rVV10 structures and lattice, and of those only rev-vdW-DF2 has dispersion. The cell keeps the untreated lattice, so a modified layer can be strained. Energies have no zero-point, thermal or spin–orbit terms, and none is a barrier. Each slab's energy had a search for lower electronic states, spin-polarised ones included (a lighter one in HSE06). Each gas is the lowest of a few shapes, in each functional's own lowest spin, which needn't be the measured ground state.", "starting_surface": "Ge₂₈H₁₆Si₂₈, over 122.5 Å². The slab was cut from the bulk crystal, with 7 atomic layers and an H-capped back. The lowest 2 layers and their H are held. The alloy is one random arrangement, with each layer half Ge and every dimer Si–Ge, whereas Ge gathers at a real face.", "search": "Basin hopping with short anneals, on the learned potentials PET-MAD-XS and PET-MAD-S (1.6), which have no spin, tried 7,949 structures, with the added atoms on the surface, in its bonds and beneath it. From the lowest, 200 more were tried on another learned potential. In at least one round the lowest there didn't count, as part of its layer had come off or stood too high. The lowest structures at a neighbouring coverage (after a further search) were also tried here, first on a learned potential. The structure shown was missed by this coverage's own search, and found by a further search from a neighbouring coverage's lowest. The surface's own atoms could move, but none was added or lost. A structure didn't count if a molecule had come off, if two like added atoms had bonded, if one lay among the held atoms, or if it stood over 6 Å above the starting top. In a rebuilt layer Si and Ge could change places, so its mean, and its step from a plain overlayer, can include that gain. DFT calculated 24 of them and relaxed 17, with PET-MAD-S choosing the optimiser's steps. The lowest in this cell needn't be the real surface's form, nor one that it can reach.", "known_errors": "This kind's check against measurements passed for structures, and missed for energies and levels. In r²SCAN+rVV10, 25 bond lengths of adatoms on metals, Si and Ge were off by a mean 1.3% (0.03 Å), and the commonest site was right in all 30 layers, though for I on Ni(100) the lowest structure was a rebuilt one, and not the measured overlayer. It overbound H, O, Cl and I on metals by a mean 12% of the bond to the free atom (0.41 eV in 14 cases, against a mark of 8%), and by 28% in the four with a halogen. On those 14, rev-vdW-DF2 erred by 12% and RPBE by 5%. They take the lowest calculated coverage, which can be below the measured one. In r²SCAN+rVV10, eight changes of a work function, ionisation energy or electron affinity were off by a mean 38% (0.51 eV, against a mark of 25%), and 11 of 12 measured signs were right. The largest error was 87% (2.6 eV), for O on diamond, where the search found a rebuilt layer that the real surface needn't have. No binding energy was checked on a semiconductor. Against nine measured enthalpies of reactions among main-group gases, the bare electronic energies were off by a mean 2% (0.16 eV) in r²SCAN+rVV10, 8% in RPBE, 5% in rev-vdW-DF2 and 2% in HSE06. Against four of tungsten's fluorides, which also lack spin–orbit coupling, r²SCAN+rVV10 overbound by a mean 7% (0.9 eV). Removal energies haven't been checked against measurements, and aren't etch rates. They can jump by several eV between coverages, with how well the hole heals. Of about 1,600 whose remaining atoms another calculation also reached, a fifth were over 10% lower with the rest in its lowest known form. RPBE's removal energies can be far below the others'. In one test each on Si, TiN and HfO₂, relaxing the slabs in RPBE at its own volume raised them by 1, 5 and 19% (up to 0.65 eV), which closed under a fifth of that difference. A second search, twice as hard and from another seed, ended over 0.05 eV a cell above or below the first in 3 of 78 plain overlayers, and in 33 of 76 rebuilt layers. Those 33 differed by a median 3% of the mean reaction energy (0.04 eV), and four by over 10%. On the same structures and one k-point, VASP differed from our DFT code by a mean 0.7% in both 173 reaction energies (0.01 eV) and 100 removal energies (0.03 eV). Lower structures can still have been missed. A rebuilt layer's shift of levels depends on the structure that its search ended in, which all the methods share. In 76 such layers a second search moved it by a mean 22% (0.24 eV) in r²SCAN+rVV10, and by up to 2 eV, with a change of sign. It moved 78 plain overlayers' shifts by a mean 4%, and seven of those by 0.05 to 0.5 eV.", "lowest_structure_in_r²SCAN+rVV10": "Back bonds broken in the cell: 15. Added atoms that lie beneath a neighbour: 0. Atoms other than H, N, O, S and halogens that lie over 1.2 Å from the starting places that they best match: 3 Ge (up to 5.5 Å) and 5 Si (up to 4.3 Å; 5 lifted by over 1.5 Å, and at most 4.0). With so many moved, another matching of the atoms could give far fewer broken and new bonds. New bonds among the surface's own atoms: 3 Ge–Si and 6 Ge–Ge.", "reaction_energies_eV (negative is downhill)": [{"reaction": "1/2 F₂(g) → F(surface)", "mean_from_the_starting_surface": {"r²SCAN+rVV10": -4.4, "RPBE": -3.91, "rev-vdW-DF2": -4.13, "HSE06": -4.27}, "methods_on_its_sign": "they agree", "mean_from_16_to_20_in_the_cell": {"r²SCAN+rVV10": -4.1, "RPBE": -3.48, "rev-vdW-DF2": -3.82, "HSE06": -3.88}}, {"reaction": "F(g) → F(surface)", "mean_from_the_starting_surface": {"r²SCAN+rVV10": -5.26, "RPBE": -4.89, "rev-vdW-DF2": -5.31, "HSE06": -5.04}, "methods_on_its_sign": "they agree"}, {"reaction": "HF(g) → F(surface) + 1/2 H₂(g)", "mean_from_the_starting_surface": {"r²SCAN+rVV10": -1.59, "RPBE": -1.22, "rev-vdW-DF2": -1.42, "HSE06": -1.36}, "methods_on_its_sign": "they agree"}], "taking_off_an_atom": {"about": "The energy to take one atom of the surface into the gas, alone or with ligands from within 5 Å. PET-MAD-S ranked up to 12 unlike atoms that have enough within that reach, mostly with only their own and the nearest others, and DFT relaxed what the easiest of those left behind. That had no further search, so each value is an upper bound on its reaction's energy in this cell. A lone atom was taken from a modified site. Bonds and moves are net changes, since a like atom can drop into the hole. Only these products were tried.", "from_this_surface": [{"leaves_as": "SiF₃(g)", "its_unpaired_electrons_in_r²SCAN+rVV10": 1, "energy_eV": {"r²SCAN+rVV10": 2.5, "RPBE": 1.67, "rev-vdW-DF2": 2.17, "HSE06": 2.21}, "methods_on_the_sign": "they agree", "bonds_cut": {"Ge–Si": 1}, "its_ligands": "It had 3 of its 3 ligands already.", "atoms_tried": 6, "largest_move_of_the_rest_Å": 0.27}, {"leaves_as": "SiF₄(g)", "its_unpaired_electrons_in_r²SCAN+rVV10": 0, "energy_eV": {"r²SCAN+rVV10": 1.05, "RPBE": 0.27, "rev-vdW-DF2": 0.65, "HSE06": 0.68}, "methods_on_the_sign": "they agree", "bonds_cut": {"Ge–Si": 1, "Si–F": 1}, "net_bonds_gained_by_the_rest": {"Ge–Si": 1, "Ge–Ge": -1}, "its_ligands": "It had 3 of its 4 ligands, and took 1 from other atoms.", "atoms_tried": 6, "largest_move_of_the_rest_Å": 1.85}, {"leaves_as": "GeF₄(g)", "its_unpaired_electrons_in_r²SCAN+rVV10": 0, "energy_eV": {"r²SCAN+rVV10": 6.48, "RPBE": 5.45, "rev-vdW-DF2": 6.3, "HSE06": 6.05}, "methods_on_the_sign": "they agree", "bonds_cut": {"Ge–Ge": 3, "Ge–Si": 1, "Si–F": 4}, "net_bonds_gained_by_the_rest": {"Ge–Si": 3}, "its_ligands": "It had none of its 4 ligands, and took 4 from other atoms.", "atoms_tried": 6, "largest_move_of_the_rest_Å": 2.38, "with_the_rest_in_its_lowest_known_form": {"about": "Another calculation reached a lower structure of the remaining atoms, by taking GeF₄ off the surface with added F (20 in the cell), in another structure of that surface. Getting there from this one may take several hops, which weren't calculated.", "energy_eV": {"r²SCAN+rVV10": 5.44, "RPBE": 4.04, "rev-vdW-DF2": 5.02, "HSE06": 4.75}}}], "from_the_starting_surface": [{"leaves_as": "Si(g)", "its_unpaired_electrons_in_r²SCAN+rVV10": 2, "energy_eV": {"r²SCAN+rVV10": 5.72, "RPBE": 4.77, "rev-vdW-DF2": 5.21, "HSE06": 5.53}, "methods_on_the_sign": "they agree", "bonds_cut": {"Ge–Si": 3}, "atoms_tried": 8, "largest_move_of_the_rest_Å": 0.72}, {"leaves_as": "Ge(g)", "its_unpaired_electrons_in_r²SCAN+rVV10": 2, "energy_eV": {"r²SCAN+rVV10": 5.24, "RPBE": 4.19, "rev-vdW-DF2": 4.74, "HSE06": 4.98}, "methods_on_the_sign": "they agree", "bonds_cut": {"Ge–Ge": 3, "Ge–Si": 1}, "net_bonds_gained_by_the_rest": {"Ge–Si": 1}, "atoms_tried": 8, "largest_move_of_the_rest_Å": 2.6}]}, "the_modified_layer": {"about": "All in r²SCAN+rVV10, as means over each group. For the surface's own atoms, two numbers are the values before and after the modification. Bonds are judged by distance. A back bond joins two of the starting surface's atoms, other than H and terminal groups, and counts as broken once it's 25% longer or another atom has gone into it. ICOHP (more negative for a stronger covalent bond, and not a bond energy) and the bond order ICOBI come from our DFT code's own, still provisional projection, and compare only between bonds of the same elements. Bader's charges are left out where their basins are in doubt. Löwdin's depend on the projection, and show only trends.", "added_atoms": [{"atoms": "20 F, bonded to 1 Si", "height_over_those_Å": 0.58, "Bader_charge_e": -0.86, "Löwdin_charge_e": -0.46, "F–Si": {"length_Å": 1.581, "range_Å": [1.57, 1.62], "ICOHP_eV": -8.71, "ICOBI": 0.69}}], "lowest_and_highest_added_atom_over_the_starting_top_Å": [-1.17, 3.14], "mean_distance_to_the_nearest_like_added_atom_Å": {"F": 2.56}, "the_surface's_atoms": [{"atoms": "1 Si, bonded to 1 F of the added atoms", "rise_Å": 0.09, "Bader_charge_e": [0.1, 0.96], "change_of_Löwdin_charge_e": 0.7, "back_bonds_an_atom": {"before": 4.0, "kept": 3.0, "broken": 1.0}, "kept_back_bonds": {"to": "Ge, Si", "length_Å": [2.417, 2.388], "ICOHP_eV": [-5.01, -5.57], "ICOBI": [0.868, 0.892]}}, {"atoms": "2 Si, bonded to 2 F of the added atoms", "rise_Å": -0.12, "Bader_charge_e": [0.17, 1.73], "change_of_Löwdin_charge_e": 1.17, "back_bonds_an_atom": {"before": 4.0, "kept": 2.0, "broken": 2.0}, "kept_back_bonds": {"to": "Ge, Si", "length_Å": [2.404, 2.359], "ICOHP_eV": [-5.09, -5.85], "ICOBI": [0.856, 0.866]}}, {"atoms": "5 lifted Si, bonded to 3 F of the added atoms", "rise_Å": 2.54, "Bader_charge_e": [0.04, 2.65], "change_of_Löwdin_charge_e": 1.53, "back_bonds_an_atom": {"before": 3.2, "kept": 0.8, "broken": 2.4, "new": {"Ge": 0.2}}, "kept_back_bonds": {"to": "Ge", "length_Å": [2.439, 2.366], "ICOHP_eV": [-5.13, -6.1], "ICOBI": [0.957, 0.842]}}], "broken_back_bonds_in_the_cell": 15}, "levels_eV": {"about": "The edges are the highest filled and lowest empty levels on the mesh, from the vacuum over the top face. The whole slab's are often states of its untreated back, so the upper half's take only levels with a third or more of their weight above about the starting slab's middle, and can jump by 1 eV or more as a level crosses that share. They are a thin slab's, which may be surface states, and aren't the bulk's ionisation energy or electron affinity.", "edges": {"r²SCAN+rVV10": {"before": {"whole_slab": [-5.28, -4.82], "upper_half": [-5.28, -4.82]}, "after": {"whole_slab": [-6.46, -5.03], "upper_half": [-6.46, -5.03]}}, "HSE06": {"before": {"whole_slab": [-5.42, -4.61], "upper_half": [-5.42, -4.61]}, "after": {"whole_slab": [-6.77, -4.95], "upper_half": [-6.77, -4.95]}}}, "rise_of_the_vacuum_level_over_the_held_atoms'_potential": {"r²SCAN+rVV10": 1.14, "RPBE": 1.18, "rev-vdW-DF2": 1.25, "HSE06": 1.32}}, "other_structures": {"others_that_r²SCAN+rVV10_relaxed_to_within_0.01_to_0.2_eV_a_cell": 0, "some_with_other_sites_or_bonds (which needn't be the next lowest)": [{"r²SCAN+rVV10_energy_above_this_one_eV_a_cell": 0.71, "added_atoms": "19 F bonded to 1 Si; 1 F bonded to 1 Ge. Broken bonds of the surface's own: 15. New ones: 9."}]}, "structure": {"about": "Relaxed in r²SCAN+rVV10, in Cartesian Å, and without its 48 deepest atoms.", "cell": [[11.067, 0.0, 0.0], [0.0, 11.067, 0.0], [0.0, 0.0, 29.0]], "added": ["F 2.32 3.96 14.68", "F 10.46 4.64 14.44", "F 3.69 7.16 14.37", "F 2.11 9.49 14.33", "F 0.87 1.90 14.32", "F 3.40 1.72 14.17", "F 0.78 6.68 13.78", "F 9.33 6.65 13.36", "F 7.94 2.69 13.03", "F 0.03 9.37 12.86", "F 5.60 7.39 12.72", "F 7.31 0.25 12.70", "F 4.06 5.36 12.65", "F 5.55 2.09 12.42", "F 1.86 0.02 12.39", "F 9.03 9.33 11.10", "F 7.67 7.23 10.99", "F 4.96 10.52 10.91", "F 10.93 10.84 10.46", "F 5.76 5.69 10.37"], "others": ["Si 2.17 2.63 13.84", "Si 10.62 5.76 13.35", "Si 4.11 6.92 12.88", "Si 1.59 9.59 12.85", "Si 7.06 1.70 12.17", "Ge 1.94 3.22 11.56", "Ge 2.73 8.13 11.37", "Ge 0.09 4.87 11.23", "Ge 1.25 6.72 9.98", "Si 4.08 9.57 9.95", "Ge 7.60 2.03 9.89", "Si 9.81 9.87 9.85", "Si 6.84 6.70 9.75", "Ge 3.54 3.61 9.70", "Ge 9.47 3.82 9.69", "Ge 1.79 1.85 9.54", "Ge 5.60 2.78 8.63", "Si 5.55 8.31 8.59", "Ge 11.02 8.26 8.58", "Si 2.81 11.00 8.55", "Ge 8.38 0.13 8.53", "Ge 2.68 5.49 8.45", "Si 8.30 5.47 8.40", "Si 0.01 2.78 8.26"]}, "beyond_DFT": {"method": "The RPA is exact exchange and the random-phase approximation's correlation on PBEsol's orbitals, in our DFT code, as single points without spin on the r²SCAN+rVV10 structures, and rSE adds renormalised single excitations. The slabs have one shifted k-point, or 2×2 where that needed a large correction, and 10 Å or more of vacuum, and the response a cutoff of 200 eV, with our DFT code's own corrections for the mesh and that cutoff. A 2×2 mesh moved three such energies by at most 2%, and six with large corrections by 1 to 22% (about 0.02 eV at most). 400 eV moved three on Si(100) by about 1%. These values haven't been checked against measurements.", "k_mesh": "1×1", "reaction": "1/2 F₂(g) → F(surface)", "mean_from_the_starting_surface_eV": {"RPA": -4.2, "RPA+rSE": -4.32}}, "run_times": ["r²SCAN+rVV10 relaxation of the starting surface in our DFT code, with other functionals' single points (72 atoms): 2,432 s on 16 vCPUs (Intel Xeon).", "r²SCAN+rVV10 relaxations of a gas in our DFT code, with other functionals' single points, 9 runs (1 to 5 atoms): 29 to 1,851 s each on 8 vCPUs (AMD EPYC).", "relaxations with the treatment undone, on the learned potential PET-MAD-S (1.6): 43 s on 16 vCPUs (AMD EPYC 9755).", "r²SCAN+rVV10 relaxations of the surfaces that products leave behind, in our DFT code, with other functionals' single points (71 atoms): 6,464 s on 16 vCPUs (AMD EPYC).", "HSE06 single points in our DFT code, from r²SCAN+rVV10's states (71 atoms): 4,249 s on 32 vCPUs (AMD EPYC 9755).", "basin hopping on the learned potentials PET-MAD-XS and PET-MAD-S (1.6), 3 runs (92 atoms): 2,361 to 2,654 s each on 16 vCPUs (AMD EPYC).", "random changes to structures, with no calculation: 7 s on 4 vCPUs (AMD EPYC).", "relaxations with a learned potential, and not DFT, 2 runs (92 atoms): 3 to 19 s each on one shared H100.", "r²SCAN+rVV10 relaxations of a coverage's candidates in our DFT code, with other functionals' single points, 2 runs (92 atoms): 1,878 to 5,020 s each on 16 vCPUs (AMD EPYC 9R45, Intel Xeon 6975P-C).", "r²SCAN+rVV10 relaxations of the surfaces that products leave behind, in our DFT code, with other functionals' single points (87 atoms): 6,976 s on 32 vCPUs (AMD EPYC 9755).", "HSE06 single points in our DFT code, from r²SCAN+rVV10's states (92 atoms): 131 s on one H100.", "a look for atoms to remove, on the learned potential PET-MAD-S (1.6): 55 s on 32 vCPUs (AMD EPYC 9755).", "the RPA on PBEsol's orbitals, in our DFT code, 3 runs (2 to 92 atoms): 12 to 65 s each on one H100."]}